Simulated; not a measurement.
{"formula": "Hg5TeSe4", "space_group": "P3m1", "property": "plasma frequency and Fermi velocity", "method": {"name": "r²SCAN+rVV10", "program": "The DFT code and BoltzTraP2 26.3.1", "known_error": "In our tests on 28 metals, its plasma frequencies missed the measured ones by 13% in the median and were mostly too high, most of all in the magnets Fe and FeSn, at 1.7 and 2.6 times the measured."}, "notes": ["BoltzTraP2 interpolated the bands from 14826 irreducible k-points. The sums over the Fermi surface are at 300 K, without spin–orbit coupling. The plasma frequency is Drude's, unscreened. All electrons are taken to have one mean free path λ, which isn't calculated. Correlations that make electrons heavier are left out."], "caution": "Some of these results are doubtful; see the notes after them.", "values": {"plasma_frequency_eV": 0.4, "rms_fermi_velocity_1e5_m_per_s": 2.3, "resistivity_times_mean_free_path_1e-16_ohm_m2": 871, "lowest_plasma_frequency_eV": 0.23, "highest_plasma_frequency_eV": 0.46, "resistivity_times_mean_free_path_along_best_axis_1e-16_ohm_m2": 635, "resistivity_times_mean_free_path_along_worst_axis_1e-16_ohm_m2": null}, "structure": {"cell": {"a": 4.396, "c": 36.018}, "sites": [["Hg", "1a", 0, 0, 0], ["Hg", "1a", 0, 0, 0.1952], ["Hg", "1a", 0, 0, 0.3903], ["Hg", "1a", 0, 0, 0.586], ["Hg", "1a", 0, 0, 0.7934], ["Hg", "1b", "1/3", "2/3", 0.0976], ["Hg", "1b", "1/3", "2/3", 0.2927], ["Hg", "1b", "1/3", "2/3", 0.4878], ["Hg", "1b", "1/3", "2/3", 0.6958], ["Hg", "1b", "1/3", "2/3", 0.903], ["Te", "1a", 0, 0, 0.6645], ["Te", "1a", 0, 0, 0.8717], ["Se", "1a", 0, 0, 0.0741], ["Se", "1a", 0, 0, 0.2693], ["Se", "1a", 0, 0, 0.4646], ["Se", "1b", "1/3", "2/3", 0.1717], ["Se", "1b", "1/3", "2/3", 0.367], ["Se", "1b", "1/3", "2/3", 0.5622], ["Se", "1b", "1/3", "2/3", 0.7693], ["Se", "1b", "1/3", "2/3", 0.9764]], "relaxed_in": "r²SCAN+rVV10", "starting_structure": "a calculated one from the Alexandria database"}, "ground_state": {"method": "r²SCAN+rVV10", "program": "dft", "energy_above_hull_meV_per_atom": 34, "magnetic_order": "none"}, "notes_on_the_results": {"notes": ["The plasma frequency is 0.46 eV in the ab plane and 0.23 along c, with a root mean square of 0.40.", "The resistivity times λ is 635 × 10⁻¹⁶ Ω m² in the ab plane and 3400 along c, with a harmonic mean of 871. A product of over 999 isn't given as a value, since it is only rough, and the k-mesh's noise can make it far too low.", "In this method it has few carriers, whose number rests on a slight overlap of the bands, so these figures are only rough.", "The remaining notes are on the crystal's structure and ground state.", "The ground state's bands, in r²SCAN+rVV10, touch or overlap only slightly, and that functional can close a real gap."]}, "run_times": {"this_property": ["r²SCAN+rVV10 single point with band energies, 33 runs (20 atoms, 144 k-points): from 32 s (bands at 19 k-points) to 9.3 min (bands at 1,176 k-points) on 16 vCPUs (AMD EPYC), summing to 3.5 h.", "BoltzTraP2, band interpolation and Boltzmann transport, 6 runs (20 atoms, 7 bands): from 2 s (19 irreducible k-points) to 32 s (2,114 irreducible k-points) on 4 vCPUs (AMD EPYC), summing to 47 s.", "BoltzTraP2, band interpolation and Boltzmann transport, 2 runs (20 atoms, 7 bands): 4.3 min (7,056 irreducible k-points) and 16 min (14,826 irreducible k-points) on 32 vCPUs.", "Together these used 67 vCPU-hours."]}}